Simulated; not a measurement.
{"formula": "MgCrSi2O6", "space_group": "C2/c", "property": "Bader charges", "method": {"name": "r²SCAN+U (U = 1 eV on Cr), with Bader's analysis of the density", "program": "our DFT code", "known_error": "In our tests on over 100 crystals, our DFT code's and VASP's mean charges of an element differed by 0.01 e in the median, and by about 0.3 e at most, in perchlorates, where our DFT code's match a calculation with all the electrons."}, "notes": ["Sites are numbered by element in the order of the structure's list, and are given only where an element's atoms differ by 0.05 e or more.", "A Bader charge is not an oxidation state: in a salt it's usually smaller, and in an alloy it also counts how the atoms share the space.", "Our own script averages the atoms' charges, and gives any maximum of the density on a bond between two like atoms of a non-metal or metalloid to those atoms.", "The remaining notes are on the crystal's structure and ground state.", "In our tests on oxides, the gap in r²SCAN with a U missed measured ones by 0.5 eV on average, and was about as often too wide as too narrow.", "r²SCAN+U can choose the wrong magnetic order, or give one to a crystal that really has none."], "caution": "The crystal's structure or ground state is in some doubt; see the notes after the results.", "values": {"mean_charges_e": {"Mg": 1.78, "Cr": 1.52, "Si": 3.32, "O": -1.65}, "charges_of_unlike_sites_e": {"O1": -1.64, "O2": -1.62, "O3": -1.71}, "mean_basin_volumes_Å3": {"Mg": 5.0, "Cr": 9.8, "Si": 2.8, "O": 14.3}}, "structure": {"cell": {"a": 9.527, "b": 9.254, "c": 4.958, "beta": 103.1}, "sites": [["Mg", "4e", 0, 0.2727, 0.25], ["Cr", "4e", 0, 0.9035, 0.25], ["Si", "8f", 0.202, 0.4108, 0.7881], ["O", "8f", 0.1189, 0.2767, 0.6289], ["O", "8f", 0.123, 0.1023, 0.1402], ["O", "8f", 0.1536, 0.4441, 1.0856]], "relaxed_in": "r²SCAN+U (U = 1 eV on Cr)", "starting_structure": "a calculated one from the Materials Project"}, "ground_state": {"method": "r²SCAN+U", "program": "our DFT code", "energy_above_hull_meV_per_atom": 80, "magnetic_order": "antiferromagnetic"}, "notes_on_the_results": {"notes": ["The remaining notes are on the crystal's structure and ground state.", "The crystal's relaxation moved far from the starting structure.", "Another structure of this formula, one from the Materials Project in space group Pbca, lies 42 meV per atom below the crystal.", "The lowest calculated mixture of competing phases rests on the fitted energy of Cr, with which that metal's compounds are usually off by 0.1 eV for each of its atoms, and seldom by over 0.3. Alloys and other metal-rich compounds of Cr are left out in r²SCAN+U, and one of them might lower the mixture."]}, "run_times": {"this_property": ["Our DFT code, r²SCAN+U single point with Bader charges (40 atoms, 96 k-points, spin-polarised): 51 s on 16 vCPUs (AMD EPYC)."]}}